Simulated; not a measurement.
{"formula": "C2H18CoN2O12S2", "space_group": "P-1", "property": "electric field gradients and quadrupole couplings", "method": {"name": "r²SCAN+U+rVV10 (U = 2.3 eV on Co)", "program": "dft", "known_error": "In our tests on 74 crystals, none a known magnet or with a U, 83 quadrupole couplings lay typically 10% from the measured ones, but small ones can be far off, and in four salts with nearly degenerate d orbitals Fe's Mössbauer splittings were mostly 1.6 to 3 times too large."}, "notes": ["The gradients are for atoms at rest. Vzz is the tensor's principal value of largest size. A coupling is the size of eQVzz/h, for the isotope's tabulated quadrupole moment Q (Stone, IAEA, INDC(NDS)-0833, 2021). A site's number counts its element's sites in the structure's order.", "The gradients are those of the magnetic state, whose order, uneven filling of the orbitals or slight distortion can give a site a gradient or an asymmetry that the structure's symmetry forbids. Where it makes a site's atoms differ, the largest is given. An NQR line leaves out the hyperfine field of that order, which would split it.", "Our tests had no ²H, and no ¹⁴N in a molecule. Where water or a CH₃, NH₃ or NH₄ group turns, a measured coupling is an average, and can be far smaller.", "The remaining notes are on the crystal's structure and ground state.", "In our tests on oxides, the gap in r²SCAN with a U missed measured ones by 0.5 eV on average, and was about as often too wide as too narrow.", "r²SCAN+U+rVV10 can choose the wrong magnetic order, or give one to a crystal that really has none."], "caution": "Some of these results are doubtful; see the notes after them.", "values": {"sites": {"N": {"Vzz_1e21_V_per_m2": 2.65, "asymmetry": 0.33, "isotope": "14N", "quadrupole_coupling_size_MHz": 1.31, "highest_NQR_line_MHz": 1.09}, "H1": {"Vzz_1e21_V_per_m2": 3.3, "asymmetry": 0.15, "isotope": "2H", "quadrupole_coupling_size_MHz": 0.228, "highest_NQR_line_MHz": 0.18}, "H2": {"Vzz_1e21_V_per_m2": 3.3, "asymmetry": 0.13, "isotope": "2H", "quadrupole_coupling_size_MHz": 0.228, "highest_NQR_line_MHz": 0.179}, "H3": {"Vzz_1e21_V_per_m2": 2.56, "asymmetry": 0.06, "isotope": "2H", "quadrupole_coupling_size_MHz": 0.177, "highest_NQR_line_MHz": 0.135}, "H4": {"Vzz_1e21_V_per_m2": 3.55, "asymmetry": 0.11, "isotope": "2H", "quadrupole_coupling_size_MHz": 0.245, "highest_NQR_line_MHz": 0.191}, "H5": {"Vzz_1e21_V_per_m2": 2.43, "asymmetry": 0.05, "isotope": "2H", "quadrupole_coupling_size_MHz": 0.168, "highest_NQR_line_MHz": 0.128}, "H6": {"Vzz_1e21_V_per_m2": 2.68, "asymmetry": 0.07, "isotope": "2H", "quadrupole_coupling_size_MHz": 0.185, "highest_NQR_line_MHz": 0.142}, "H7": {"Vzz_1e21_V_per_m2": 3.28, "asymmetry": 0.13, "isotope": "2H", "quadrupole_coupling_size_MHz": 0.226, "highest_NQR_line_MHz": 0.177}, "H8": {"Vzz_1e21_V_per_m2": 2.89, "asymmetry": 0.03, "isotope": "2H", "quadrupole_coupling_size_MHz": 0.2, "highest_NQR_line_MHz": 0.152}, "H9": {"Vzz_1e21_V_per_m2": 2.62, "asymmetry": 0.08, "isotope": "2H", "quadrupole_coupling_size_MHz": 0.181, "highest_NQR_line_MHz": 0.139}, "Co": {"Vzz_1e21_V_per_m2": -9.15, "asymmetry": 0.86, "Vzz_axis": "at 90° to its shortest bond (to O)", "isotope": "59Co", "quadrupole_coupling_size_MHz": 93.0, "highest_NQR_line_MHz": 18.3}, "C": {"Vzz_1e21_V_per_m2": 3.46, "asymmetry": 0.37}, "S": {"Vzz_1e21_V_per_m2": 1.1, "asymmetry": 0.6, "isotope": "33S", "quadrupole_coupling_size_MHz": 1.84, "highest_NQR_line_MHz": 0.975}, "O1": {"Vzz_1e21_V_per_m2": 13.3, "asymmetry": 0.16, "isotope": "17O", "quadrupole_coupling_size_MHz": 8.24, "highest_NQR_line_MHz": 2.46}, "O2": {"Vzz_1e21_V_per_m2": -13.9, "asymmetry": 0.63, "isotope": "17O", "quadrupole_coupling_size_MHz": 8.61, "highest_NQR_line_MHz": 2.42}, "O3": {"Vzz_1e21_V_per_m2": 13.9, "asymmetry": 0.19, "isotope": "17O", "quadrupole_coupling_size_MHz": 8.62, "highest_NQR_line_MHz": 2.57}, "O4": {"Vzz_1e21_V_per_m2": -13.8, "asymmetry": 0.66, "isotope": "17O", "quadrupole_coupling_size_MHz": 8.53, "highest_NQR_line_MHz": 2.39}, "O5": {"Vzz_1e21_V_per_m2": 13.4, "asymmetry": 0.13, "isotope": "17O", "quadrupole_coupling_size_MHz": 8.29, "highest_NQR_line_MHz": 2.48}, "O6": {"Vzz_1e21_V_per_m2": 13.1, "asymmetry": 0.12, "isotope": "17O", "quadrupole_coupling_size_MHz": 8.14, "highest_NQR_line_MHz": 2.43}}}, "structure": {"cell": {"a": 6.762, "b": 6.949, "c": 7.18, "alpha": 75.03, "beta": 71.01, "gamma": 79.16}, "sites": [["N", "2i", 0.3173, 0.4927, 0.7602], ["H", "2i", 0.0455, 0.7551, 0.3485], ["H", "2i", 0.1641, 0.6253, 0.1867], ["H", "2i", 0.1964, 0.5934, 0.7204], ["H", "2i", 0.2461, 0.9562, 0.6277], ["H", "2i", 0.2543, 0.3755, 0.8752], ["H", "2i", 0.365, 0.3318, 0.5373], ["H", "2i", 0.4032, 0.9461, 0.7466], ["H", "2i", 0.4028, 0.5632, 0.8125], ["H", "2i", 0.4175, 0.6912, 0.3695], ["Co", "1a", 0, 0, 0], ["C", "2i", 0.4569, 0.4136, 0.584], ["S", "2i", 0.2054, 0.2181, 0.2537], ["O", "2i", 0.0036, 0.7419, 0.6026], ["O", "2i", 0.0687, 0.7483, 0.2079], ["O", "2i", 0.1758, 0.1767, 0.0707], ["O", "2i", 0.2583, 0.9231, 0.7648], ["O", "2i", 0.3206, 0.3973, 0.1855], ["O", "2i", 0.3282, 0.0449, 0.3489]], "relaxed_in": "r²SCAN+U+rVV10 (U = 2.3 eV on Co)", "starting_structure": "a measured one from the Crystallography Open Database"}, "ground_state": {"method": "r²SCAN+U+rVV10", "program": "dft", "energy_above_hull_meV_per_atom": 50, "magnetic_order": "ferromagnetic", "kind_of_order_is_decided_in_this_method": false}, "notes_on_the_results": {"notes": ["By Löwdin's projections, Co's d orbitals hold 7.20 electrons, and dxy + dx²−y² − (dxz + dyz)/2 − dz² is −0.36, with z along the axis of Vzz. These counts move charge from anions to cations, so they compare only between sites with like neighbours, and to about 0.03 electron. A positive imbalance makes Vzz more positive, but uneven p orbitals, which aren't counted, often outweigh it.", "Where the asymmetry is near 1, Vzz's sign and axis say little.", "The remaining notes are on the crystal's structure and ground state.", "The magnetic order is undecided, since the lowest states are too close to rank with confidence.", "The electrons with a U may settle in several states, and this is the lowest that a search found in this cell."]}, "run_times": {"this_property": ["r²SCAN+U+rVV10 single point with electric field gradients (37 atoms, 150 k-points, spin-polarised): 57 s on 16 vCPUs (AMD EPYC).", "r²SCAN+U+rVV10 single point (37 atoms, 150 k-points, spin-polarised): 81 s on 16 vCPUs (AMD EPYC).", "Together these used 37 vCPU-minutes."]}}